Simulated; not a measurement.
{"formula": "In3AsSe6", "space_group": "P-1", "property": "point defect", "of": {"defect": "interstitial Se"}, "method": {"name": "r²SCAN+rVV10 supercell at one k-point, searched from several starting structures in PBEsol, corrected for its size, and set against HSE06's band edges", "program": "VASP 6.6.1, with our DFT code for the band edges and the permittivity, and pydefect 0.10.1 for the correction", "known_error": "This sort of defect wasn't checked systematically, but donors' levels deeper than 0.1 eV were 0.4 eV from measured ones on average, and anion vacancies' 0.6 eV; formation energies were 0.5 eV off for Schottky and Frenkel pairs, nearly all in halides, and a like calculation of neutral oxygen vacancies was 0.8 eV off."}, "notes": ["Charges from +4 to −2 were calculated, in a supercell of 60 atoms whose images lie 12.1 Å apart. There, at one mean-value k-point, away from Γ, VASP relaxed 24 defect structures with PBEsol, and then, with r²SCAN+rVV10, the best at each charge that the defect held. A relaxation stops, often at its first step in the second functional, once it is predicted to gain under 4 meV more in the first or 8 meV in the second, and that gain is counted. One that runs out of steps may have up to 50 meV left. The size correction (after Kumagai and Oba) uses a static permittivity of 13.2 to 18.9 by axis."], "caution": "Some of these results are doubtful; see the notes after them.", "structure": {"cell": {"a": 4.043, "b": 11.41, "c": 12.851, "alpha": 108.5, "beta": 92.4, "gamma": 102.27}, "sites": [["In", "2i", 0.0411, 0.1721, 0.1185], ["In", "2i", 0.2369, 0.6769, 0.2775], ["In", "2i", 0.347, 0.6409, 0.6429], ["As", "2i", 0.1261, 0.0899, 0.7663], ["Se", "2i", 0.0459, 0.192, 0.3383], ["Se", "2i", 0.2651, 0.5461, 0.4054], ["Se", "2i", 0.2572, 0.9506, 0.0939], ["Se", "2i", 0.2898, 0.3358, 0.8579], ["Se", "2i", 0.2704, 0.9144, 0.3806], ["Se", "2i", 0.3694, 0.6657, 0.8599]], "relaxed_in": "r²SCAN+rVV10", "starting_structure": "a calculated one from the Alexandria database"}, "values": {"host_band_gap_eV": 1.41, "stable_charges": [2, 0], "transition_levels": [{"charges": "+2/0", "above_valence_band_eV": 0.3, "below_conduction_band_eV": 1.11}], "formation_energy_with_fermi_level_at_valence_band_top_eV": {"+4": 1.16, "+3": 0.54, "+2": 0.22, "+1": 0.96, "0": 0.83, "-1": 2.38, "-2": 4.14}, "formation_energy_with_fermi_level_in_mid_gap_eV": 0.83, "growth_for_these_energies": {"favours_the_defect": "most", "chemical_potentials_from_elements_at_0_K_eV": {"Se": 0.0}, "in_equilibrium_with": ["the phases into which the crystal would decompose, in its place", "elemental Se"]}, "opposite_growth": {"chemical_potentials_from_elements_at_0_K_eV": {"Se": -0.23}, "in_equilibrium_with": ["the phases into which the crystal would decompose, in its place", "elemental As", "solid As₂Se₃ from the Materials Project"], "adds_to_formation_energy_eV": 0.23}, "capture_of_a_carrier": {"charge_before": 1, "captures": "hole", "zero_phonon_line_eV": 0.74, "relaxation_energy_eV": 0.67, "mean_phonon_energy_meV": 11, "huang_rhys_factor": 60.2, "classical_barrier_to_nonradiative_capture_eV": 0.0, "emission_peak_if_radiative_eV": null, "emission_width_at_300_K_eV": null}}, "ground_state": {"method": "r²SCAN+rVV10", "program": "our DFT code", "energy_above_hull_meV_per_atom": 35, "magnetic_order": "none"}, "notes_on_the_results": {"notes": ["Aligned by the mean electrostatic potential, HSE06's valence-band top lies 0.20 eV below r²SCAN+rVV10's, and its conduction-band bottom 0.18 eV above r²SCAN+rVV10's, whose gap is 1.04 eV with the supercell's settings. Unless it is said below, a deep level stays put while those edges move, so its depth changes by that edge's shift.", "The level (+2/0) takes more than one electron at once (negative U), and there the charge +1 lies 0.43 eV higher. No negative state was found to be stable in the gap (though the crossing (0/−1) lies only 0.14 eV inside the conduction band).", "At a charge of 0, it has 1 Se at 2.40 Å and 1 As at 2.43 Å, and one Se atom has moved 1.4 Å away from it. At a charge of +2, it has 2 Se at 2.35 Å, and one Se atom has moved 0.8 Å away from it.", "At a charge of −2 it or the atoms near it can rearrange, but the best such structure that was found misses being stable by 0.49 eV where it comes nearest: it has 3 Se at 2.56 to 3.10 Å and 1 In at 2.65 Å.", "These energies put the crystal 35 meV per atom above its competing phases of other formulas, so it is taken as level with them, which narrows the chemical potentials' range or fixes them.", "At a charge of +1 the defect can capture a hole from the valence-band top, which frees 0.74 eV. The atoms then move, by 7.6 amu^½ Å in mass-weighted distance, and give 0.67 eV to phonons, so the emission peaks at 0.07 eV. Of that relaxation, 0.10 eV is the correction for the cell's size, mostly for the ions' polarisation beyond it. The motion and its forces are only those within the cell. By the forces that set off that motion, the phonons' mean energy is 11 meV, and so the Huang–Rhys factor is 60. That makes the band 0.20 eV wide at half its height in the cold, and 0.44 eV at 300 K. The two states' parabolas cross 0.00 eV up, which is the classical barrier to capture without light. Any error in HSE06's gap passes into these energies. This capture is at the level (+2/+1), 0.74 eV above the valence-band top and 0.68 eV below the conduction-band bottom. That isn't among the levels above, since the state at a charge of +1 misses being stable by 0.43 eV where it comes nearest. In that state, with one unpaired electron and 43% of the atoms' spin on one Se, it has 2 Se at 2.35 to 2.73 Å and 1 As at 2.74 Å, and one Se atom has moved 0.9 Å away from it. Stiff modes rule the phonons' mean energy, so the Huang–Rhys factor is a lower bound. By these energies so much of what the capture frees goes to phonons that it would hardly give light, so its peak and width are only for information. In our tests in GaN, this method's emission peaks were 0.15 to 0.9 eV too low.", "At a charge of +4, +3 and −1, where it isn't stable, the last carriers may be the band's own, which only so small a cell holds near the defect. The size correction reaches 1.7 eV, so the energy at a charge of +4 is less sure. Each charge's spin was chosen at a k-point that splits degenerate levels, and in PBEsol unless another came close there, so a higher one may be the true one. Only its likeliest places were calculated, so a lower one may have been missed. Only the nearest neighbours are listed, so longer bonds may be left out.", "The remaining notes are on the crystal's structure and ground state.", "The crystal's relaxation moved far from the starting structure.", "The crystal's strongest bonds, judged by their lengths, formed layers before its relaxation, and now form a three-dimensional network.", "At its size, the gap in r²SCAN+rVV10 is typically 20 to 40% too narrow, by our tests, and can be under half the real one."]}, "run_times": {"this_property": ["Our DFT code, r²SCAN single point, 2 runs (20 atoms): 23 s (20 k-points) and 40 s (90 k-points) on 4 vCPUs.", "Our DFT code, r²SCAN single point with band energies, 3 runs (20 atoms, 20 k-points): from 16 s (bands at 30 k-points) to 25 s (bands at 75 k-points) on 16 vCPUs, summing to 66 s.", "Our DFT code, r²SCAN single point with band energies, 2 runs (20 atoms): 33 s (48 k-points, bands at 4 k-points) and 1.9 min (20 k-points, bands at 61 k-points) on 4 vCPUs.", "Our DFT code, HSE06 single point with band energies (20 atoms, 24 k-points, bands at 6 k-points): 3.7 min on 32 vCPUs (AMD EPYC).", "Our DFT code, r²SCAN DFPT Γ-point phonons, permittivity and Born charges with their ground state (20 atoms, 32 k-points, further k-points of its own for the field's response): 5.3 min on 16 vCPUs (Intel Xeon).", "pydefect, finite-size charge corrections, 27 runs: 2 to 3 s each on 4 vCPUs, summing to 73 s.", "Its runs, timed or not, include those on the perfect crystal, and any on an element, but not those behind its hull of competing phases."]}}